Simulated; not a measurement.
{"series": "The resistance of the Σ13 (510)[001] symmetric tilt boundary in cubic conductors", "what_changes": "the conductor, and with it any crystal structure and the boundary's lowest form, such as which element lies on its plane", "about": "These values are gathered from the members' own records, and the series may have further members that aren't given here. A pair of members is compared in the methods that have both. The methods disagree on it if two put it in opposite orders, each by more than any stated margin, and it's otherwise too close to tell if one is within that margin. Signs are counted likewise. A percentage is null where the mean size is within the margin. Agreement between methods doesn't show that they're right.", "quantities": [{"quantity": "the specific resistance at 300 K, in fΩ m²", "methods_and_checks": [{"for": ["Cu (fcc)", "Ag (fcc)", "Al (fcc)", "Mo (bcc)", "Nb (bcc)", "Rh (fcc)"], "about": "Landauer transmission from plane-wave DFT, in r²SCAN, PBEsol and LAK (the meta-GGA of Lebeda, Aschebrock and Kümmel), across one flat, ordered boundary that r²SCAN relaxed from potentials' proposals. The resistance leaves out the perfect crystals' ballistic one. This method missed its lab check. As a share of what measured polycrystals show for each boundary crossed, which is itself uncertain by up to twofold, the median resistance of clean coincidence boundaries was about 90% in Al, 20% in Cu and 20% in Ni. Against less certain measurements it was about 50% in Au and 80% in Mo. Aluminium's coherent twin resisted 9 times as much as in its one measurement, in each of two programs. Earlier studies by this method missed too, as real boundaries in bulk metals resisted more than the calculated ones."}, {"for": ["Au (fcc)", "Ir (fcc)", "Ta (bcc)", "W (bcc)"], "about": "Landauer transmission from plane-wave DFT, in r²SCAN, PBEsol, LAK (the meta-GGA of Lebeda, Aschebrock and Kümmel) and PBEsol+SOC (with spin–orbit coupling), across one flat, ordered boundary that r²SCAN relaxed from potentials' proposals. The resistance leaves out the perfect crystals' ballistic one. This method missed its lab check. As a share of what measured polycrystals show for each boundary crossed, which is itself uncertain by up to twofold, the median resistance of clean coincidence boundaries was about 90% in Al, 20% in Cu and 20% in Ni. Against less certain measurements it was about 50% in Au and 80% in Mo. Aluminium's coherent twin resisted 9 times as much as in its one measurement, in each of two programs. Earlier studies by this method missed too, as real boundaries in bulk metals resisted more than the calculated ones."}, {"for": ["Co (fcc)", "Ni (fcc)"], "about": "The resistance leaves out the perfect crystals' ballistic one. In a magnet each spin's resistance is found alone, and the two are combined in parallel. This method missed its lab check. As a share of what measured polycrystals show for each boundary crossed, which is itself uncertain by up to twofold, the median resistance of clean coincidence boundaries was about 90% in Al, 20% in Cu and 20% in Ni. Against less certain measurements it was about 50% in Au and 80% in Mo. Aluminium's coherent twin resisted 9 times as much as in its one measurement, in each of two programs. Earlier studies by this method missed too, as real boundaries in bulk metals resisted more than the calculated ones."}, {"for": ["CoAl (CsCl type)"], "about": "The resistance leaves out the perfect crystals' ballistic one. We found no usable measurement of the resistance of a boundary or fault in such a compound. On elemental metals' clean boundaries this method missed its lab check, as in earlier studies, since real polycrystals resisted up to several times as much."}, {"for": ["CoSi2 (fluorite)", "RuAl (CsCl type)"], "about": "Landauer transmission from plane-wave DFT, in r²SCAN, PBEsol and LDA, across one flat, ordered boundary that r²SCAN relaxed from potentials' proposals. The resistance leaves out the perfect crystals' ballistic one. We found no usable measurement of the resistance of a boundary or fault in such a compound. On elemental metals' clean boundaries this method missed its lab check, as in earlier studies, since real polycrystals resisted up to several times as much."}, {"for": ["IrAl (CsCl type)"], "about": "Landauer transmission from plane-wave DFT, in r²SCAN, PBEsol, LAK (the meta-GGA of Lebeda, Aschebrock and Kümmel) and PBEsol+SOC (with spin–orbit coupling), across one flat, ordered boundary that r²SCAN relaxed from potentials' proposals. The resistance leaves out the perfect crystals' ballistic one. We found no usable measurement of the resistance of a boundary or fault in such a compound. On elemental metals' clean boundaries this method missed its lab check, as in earlier studies, since real polycrystals resisted up to several times as much."}, {"for": ["NiAl (CsCl type)", "NiSi2 (fluorite)", "RhAl (CsCl type)", "TiN (rock salt)"], "about": "Landauer transmission from plane-wave DFT, in r²SCAN, PBEsol and LAK (the meta-GGA of Lebeda, Aschebrock and Kümmel), across one flat, ordered boundary that r²SCAN relaxed from potentials' proposals. The resistance leaves out the perfect crystals' ballistic one. We found no usable measurement of the resistance of a boundary or fault in such a compound. On elemental metals' clean boundaries this method missed its lab check, as in earlier studies, since real polycrystals resisted up to several times as much."}, {"for": ["Pd (fcc)", "V (bcc)"], "about": "The resistance leaves out the perfect crystals' ballistic one. This method missed its lab check. As a share of what measured polycrystals show for each boundary crossed, which is itself uncertain by up to twofold, the median resistance of clean coincidence boundaries was about 90% in Al, 20% in Cu and 20% in Ni. Against less certain measurements it was about 50% in Au and 80% in Mo. Aluminium's coherent twin resisted 9 times as much as in its one measurement, in each of two programs. Earlier studies by this method missed too, as real boundaries in bulk metals resisted more than the calculated ones."}, {"for": ["Pt (fcc)"], "about": "The resistance leaves out the perfect crystals' ballistic one. This method missed its lab check. As a share of what measured polycrystals show for each boundary crossed, which is itself uncertain by up to twofold, the median resistance of clean coincidence boundaries was about 90% in Al, 20% in Cu and 20% in Ni. Against less certain measurements it was about 50% in Au and 80% in Mo. Aluminium's coherent twin resisted 9 times as much as in its one measurement, in each of two programs. Earlier studies by this method missed too, as real boundaries in bulk metals resisted more than the calculated ones."}], "members": [{"member": "Cu (fcc)", "r²SCAN": 0.111, "PBEsol": 0.111, "LAK": 0.115}, {"member": "Ag (fcc)", "r²SCAN": 0.122, "PBEsol": 0.134, "LAK": 0.114}, {"member": "Al (fcc)", "r²SCAN": 0.302, "PBEsol": 0.27, "LAK": 0.307}, {"member": "Au (fcc)", "r²SCAN": 0.166, "PBEsol": 0.181, "LAK": 0.152, "PBEsol+SOC": 0.206}, {"member": "Co (fcc)"}, {"member": "CoAl (CsCl type)"}, {"member": "CoSi2 (fluorite)", "note": "In PBEsol and LDA: the program warned of lost moment.", "r²SCAN": 1.53, "PBEsol": 1.47, "LDA": 1.45}, {"member": "Ir (fcc)", "note": "In the transmission's longer slab r²SCAN leaves a force of 0.12 eV/Å on a relaxed atom.", "r²SCAN": 0.552, "PBEsol": 0.542, "LAK": 0.581, "PBEsol+SOC": 0.581}, {"member": "IrAl (CsCl type)", "note": "An atom moved by 0.2 Å in the last relaxation, so this form differs from the bicrystal's. In the transmission's longer slab r²SCAN leaves a force of 0.20 eV/Å on a relaxed atom.", "r²SCAN": 6.98, "PBEsol": 6.22, "LAK": 8.6, "PBEsol+SOC": 6.76}, {"member": "Mo (bcc)", "r²SCAN": 0.587, "PBEsol": 0.56, "LAK": 0.621}, {"member": "Nb (bcc)", "r²SCAN": 0.443, "PBEsol": 0.434, "LAK": 0.455}, {"member": "Ni (fcc)"}, {"member": "NiAl (CsCl type)", "r²SCAN": 0.476, "PBEsol": 0.459, "LAK": 0.498}, {"member": "NiSi2 (fluorite)", "note": "Few or none of the search's random starts led straight to this form, so a lower one may well exist. In the transmission's longer slab r²SCAN leaves a force of 0.11 eV/Å on a relaxed atom.", "r²SCAN": 3.75, "PBEsol": 3.05, "LAK": 4.15}, {"member": "Pd (fcc)"}, {"member": "Pt (fcc)"}, {"member": "Rh (fcc)", "r²SCAN": 0.334, "PBEsol": 0.344, "LAK": 0.324}, {"member": "RhAl (CsCl type)", "r²SCAN": 2.93, "PBEsol": 2.79, "LAK": 3.19}, {"member": "RuAl (CsCl type)", "note": "In PBEsol and LDA: the program warned of lost moment. In PBEsol: the program warned of changed spin.", "r²SCAN": 0.642, "PBEsol": 0.608, "LDA": 0.606}, {"member": "Ta (bcc)", "r²SCAN": 0.514, "PBEsol": 0.483, "LAK": 0.573, "PBEsol+SOC": 0.494}, {"member": "TiN (rock salt)", "note": "In the transmission's longer slab r²SCAN leaves a force of 0.21 eV/Å on a relaxed atom.", "r²SCAN": 2.01, "PBEsol": 1.97, "LAK": 2.02}, {"member": "V (bcc)"}, {"member": "W (bcc)", "r²SCAN": 0.774, "PBEsol": 0.733, "LAK": 0.863, "PBEsol+SOC": 0.927}]}]}